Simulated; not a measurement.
{"material": "YCoAl2", "space_group": "Cmcm (63)", "method": "Plane-wave PAW DFT in our DFT code, on a perfect, fully ordered crystal, which may really be disordered, or stable only at another pressure or temperature. The main method, r²SCAN, relaxed it at 0 K within its space group, and searched its primitive cell for a lower electronic or magnetic state. Its Fermi surface is in r²SCAN, PBEsol, LAK (the meta-GGA of Lebeda, Aschebrock and Kümmel), HSE06 and r²SCAN with spin–orbit coupling, all from that structure and any moments, with no further search. Spin–orbit coupling is left out unless it's named. The interpolated bands were cut into sheets at a row of energies, for a thermal mean at 295 K, and Chambers's formula was summed over the electrons' semiclassical orbits on them, without magnetic breakdown. Except in any section on phonons, the scattering isn't calculated. Every state is assumed to have either the same mean free path λ or the same relaxation time, whose size then cancels from the weak-field Hall coefficient. In HSE06 and r²SCAN with spin–orbit coupling the sheets are the program's coarser ones, since the run with the usual ones failed. The Hall tensors for assumed scattering in HSE06 and r²SCAN with spin–orbit coupling, at 295 K, and any bands' parts of them, come instead from further runs, in which our own code summed the weak-field limit of Chambers's formula over the sheets' triangles, with no orbits. Those sheets were cut at the usual accuracy, though in HSE06 and r²SCAN with spin–orbit coupling without the program's optional refinement.", "definitions": "The Hall tensor R is that of E = (R B) × J, and is negative for electrons. Its mean is a third of its trace. The Hall density is 1/|eR|, from that mean, and counts the carriers only for a single round pocket. ρλ is the resistivity times an equal path, and its mean is that of the mean conductivity. The Hall mobility is the size of the mean R over the mean resistivity, so in an anisotropic metal it mixes directions. It's left out where the anisotropy is extreme, or puts it above the mobility for every choice of axes. The ballistic conductance is per area of the named plane. x lies along a, y in the plane of a and b, and z at right angles to both.", "tests": "Our tests, as shares of a Hall tensor's largest component (or of 0.5e-10 m³/C, if that is more), for assumed scattering: in the main method, finer meshes and sheets moved about 4,000 metals' tensors at 0 K by a median 0.3%, about one in 100 by over 10%, and the worst by 56%. Our own sum over the triangles stands in for the orbits where the usual sheets failed, where ρλ differs over tenfold between directions, or where the tensors at 0 and 295 K lie very far apart. In PBEsol, VASP with BoltzTraP2 repeated 131 cells of up to 8 atoms within a median 2.5% for equal paths and 5% for equal times, though a tenth were over about 20% off, and the worst 73%. The finer settings moved the mean transverse magnetoresistance at 100 T nm by a median 0.3% of itself and up to 20%, where it's over 0.001%. HSE06's k-mesh is twice as coarse as the others', and neither it nor the phonons' meshes were tested.", "lab_check": "Our Hall coefficients missed their lab check, which was fixed beforehand for equal paths. In 15 nonmagnetic compounds at room temperature, two of them silicides and none an aluminide, the main method's differed from the measured ones by a median 59%, with one sign wrong, and 5 of 14 elements' signs were wrong too. For equal times the compounds' differed by 57%, with no sign wrong. With the phonons' own scattering they differed by 39%, with no sign wrong, in the 14 that gave a value. Most of the measurements are of films or were read off figures, and three doubtful ones were left out. Other studies of three of our worst misses, which we looked for only afterwards, differ from those used by up to tenfold and lie nearer to ours, so these figures may overstate our errors up to twofold.", "doubts": ["Some of these results are doubtful; see the notes after them."], "with_the_phonons'_scattering": "Its phonons weren't calculated, so its stability is unchecked too.", "Hall_coefficient_at_295_K_for_assumed_scattering_1e-10_m3_C": {"r²SCAN": {"equal_mean_free_paths": {"field along a": -2.88, "field along b": 1.33, "field along c": -1.81, "mean": -1.12}, "equal_relaxation_times": {"field along a": -1.78, "field along b": 2.38, "field along c": -1.35, "mean": -0.25}}, "PBEsol": {"equal_mean_free_paths": {"field along a": -3.48, "field along b": 0.94, "field along c": -1.08, "mean": -1.21}, "equal_relaxation_times": {"field along a": -2.23, "field along b": 1.83, "field along c": -0.568, "mean": -0.322}}, "LAK": {"equal_mean_free_paths": {"field along a": -2.54, "field along b": 1.49, "field along c": -1.99, "mean": -1.01}, "equal_relaxation_times": {"field along a": -1.33, "field along b": 2.68, "field along c": -1.47, "mean": -0.039}}, "HSE06": {"equal_mean_free_paths": {"field along a": -3.02, "field along b": 1.55, "field along c": -1.17, "mean": -0.884}, "equal_relaxation_times": {"field along a": -2.32, "field along b": 3.21, "field along c": -0.611, "mean": 0.093}}, "r²SCAN with spin–orbit coupling": {"equal_mean_free_paths": {"field along a": -2.64, "field along b": 1.32, "field along c": -1.8, "mean": -1.04}, "equal_relaxation_times": {"field along a": -1.35, "field along b": 2.37, "field along c": -1.27, "mean": -0.087}}}, "its_mean_for_equal_paths": {"sign": "All 5 methods with a value have it negative, though they share that assumption.", "range_across_methods_1e-10_m3_C": 0.326, "as_percent_of_their_mean_size": 31.0, "equal_times_give_the_opposite_sign_in": ["HSE06"]}, "from_that_mean": {"r²SCAN": {"sign": "as of electrons", "Hall_density_1e22_per_cm3": 5.57, "Hall_density_per_atom": 0.983, "Hall_mobility_for_each_nm_of_path_cm2_V_s": 0.834}, "PBEsol": {"sign": "as of electrons", "Hall_density_1e22_per_cm3": 5.18, "Hall_density_per_atom": 0.914, "Hall_mobility_for_each_nm_of_path_cm2_V_s": 0.922}, "LAK": {"sign": "as of electrons", "Hall_density_1e22_per_cm3": 6.15, "Hall_density_per_atom": 1.09, "Hall_mobility_for_each_nm_of_path_cm2_V_s": 0.747}, "r²SCAN with spin–orbit coupling": {"sign": "as of electrons", "Hall_density_1e22_per_cm3": 5.99, "Hall_density_per_atom": 1.06, "Hall_mobility_for_each_nm_of_path_cm2_V_s": 0.76}}, "by_band_in_r²SCAN_for_equal_paths": {"about": "The bands near the Fermi level, upwards in energy, but for those with next to no part. Two that a screw axis sticks together on a face of the zone count as one.", "bands": [{"percent_of_the_conductivity": 48.0, "part_of_the_mean_Hall_coefficient_1e-10_m3_C": 0.631}, {"percent_of_the_conductivity": 52.0, "part_of_the_mean_Hall_coefficient_1e-10_m3_C": -1.75}]}, "magnetoresistance": {"about": "The rise of the resistivity in a field, in % and to no finer than 0.001, for equal paths. It depends only on the field times the path. A mean is over fields and currents along x, y and z. These values have no lab check.", "transverse_mean": {"r²SCAN": {"100 T nm": 1.6, "1000 T nm": 35.0}, "PBEsol": {"100 T nm": 1.7, "1000 T nm": 38.0}, "LAK": {"100 T nm": 1.5, "1000 T nm": 33.0}, "HSE06": {"100 T nm": 1.7, "1000 T nm": 35.0}, "r²SCAN with spin–orbit coupling": {"100 T nm": 2.0, "1000 T nm": 46.0}}, "longitudinal_mean": {"r²SCAN": {"100 T nm": 0.51, "1000 T nm": 13.0}, "PBEsol": {"100 T nm": 0.58, "1000 T nm": 14.0}, "LAK": {"100 T nm": 0.43, "1000 T nm": 12.0}, "HSE06": {"100 T nm": 0.43, "1000 T nm": 13.0}, "r²SCAN with spin–orbit coupling": {"100 T nm": 0.43, "1000 T nm": 11.0}}, "in_r²SCAN_at_100_T_nm": {"field along x": {"current along x": 0.36, "current along y": 1.6, "current along z": 2.1}, "field along y": {"current along x": 1.0, "current along y": 0.49, "current along z": 2.4}, "field along z": {"current along x": 0.8, "current along y": 1.8, "current along z": 0.67}}}, "Fermi_surface": {"r²SCAN": {"rho_lambda_1e-16_ohm_m2": {"along a": 10.6, "along b": 19.8, "along c": 12.8, "mean": 13.4}, "mean_speed_1e5_m_s": 3.71, "ballistic_conductance_1e15_S_m2": {"(001)": 0.554, "(100)": 0.636, "(010)": 0.395, "(110)": 0.617, "(101)": 0.627, "(011)": 0.533, "(111)": 0.613}}, "PBEsol": {"rho_lambda_1e-16_ohm_m2": {"along a": 10.8, "along b": 17.8, "along c": 12.3, "mean": 13.1}, "mean_speed_1e5_m_s": 3.45, "ballistic_conductance_1e15_S_m2": {"(001)": 0.578, "(100)": 0.632, "(010)": 0.43, "(110)": 0.621, "(101)": 0.627, "(011)": 0.559, "(111)": 0.617}}, "LAK": {"rho_lambda_1e-16_ohm_m2": {"along a": 10.7, "along b": 20.0, "along c": 13.0, "mean": 13.6}, "mean_speed_1e5_m_s": 3.76, "ballistic_conductance_1e15_S_m2": {"(001)": 0.544, "(100)": 0.629, "(010)": 0.39, "(110)": 0.61, "(101)": 0.621, "(011)": 0.526, "(111)": 0.607}}, "HSE06": {"rho_lambda_1e-16_ohm_m2": {"along a": 10.9, "along b": 18.0, "along c": 12.9, "mean": 13.4}, "mean_speed_1e5_m_s": 4.83, "ballistic_conductance_1e15_S_m2": {"(001)": 0.554, "(100)": 0.622, "(010)": 0.42, "(110)": 0.612, "(101)": 0.614, "(011)": 0.544, "(111)": 0.606}}, "r²SCAN with spin–orbit coupling": {"rho_lambda_1e-16_ohm_m2": {"along a": 10.6, "along b": 19.7, "along c": 13.6, "mean": 13.7}, "mean_speed_1e5_m_s": 3.64, "ballistic_conductance_1e15_S_m2": {"(001)": 0.524, "(100)": 0.632, "(010)": 0.393, "(110)": 0.613, "(101)": 0.619, "(011)": 0.513, "(111)": 0.605}}}, "at_0_K": {"Hall_coefficient_1e-10_m3_C": {"r²SCAN": {"equal_mean_free_paths": {"field along a": -3.3, "field along b": 1.22, "field along c": -2.44, "mean": -1.5}, "equal_relaxation_times": {"field along a": -1.89, "field along b": 3.23, "field along c": -1.39, "mean": -0.018}}}, "largest_change_of_a_component_with_finer_meshes_and_sheets_in_r²SCAN": {"equal_mean_free_paths": {"1e-10_m3_C": 0.009, "percent_of_the_largest_component": 0.3}, "equal_relaxation_times": {"1e-10_m3_C": 0.006, "percent_of_the_largest_component": 0.2}}}, "copper_calculated_likewise": {"Hall_coefficient_at_295_K_1e-10_m3_C": {"with_the_phonons'_scattering": {"r²SCAN": -0.399, "PBEsol": -0.389, "RPBE": -0.477}, "equal_mean_free_paths": {"r²SCAN": -0.357, "PBEsol": -0.358, "LAK": -0.35, "HSE06": -0.375}, "equal_relaxation_times": {"r²SCAN": -0.452, "PBEsol": -0.453, "LAK": -0.444, "HSE06": -0.472}}, "transverse_magnetoresistance_at_100_T_nm_percent": {"r²SCAN": 0.027, "PBEsol": 0.027, "LAK": 0.027, "HSE06": 0.028}}, "structure_in_r²SCAN": {"conventional_cell": {"lengths_A": [4.0044, 10.1368, 6.9571], "angles_deg": [90.0, 90.0, 90.0]}, "primitive_vectors_A": [[2.0022, -5.0684, 0.0], [2.0022, 5.0684, 0.0], [0.0, 0.0, 6.9571]], "fractional_sites": [["Y", 0.9418, 0.0582, 0.25], ["Y", 0.0582, 0.9418, 0.75], ["Co", 0.2157, 0.7843, 0.25], ["Co", 0.7843, 0.2157, 0.75], ["Al", 0.6647, 0.3353, 0.0568], ["Al", 0.3353, 0.6647, 0.5568], ["Al", 0.6647, 0.3353, 0.4432], ["Al", 0.3353, 0.6647, 0.9432]]}, "notes_on_the_results": {"doubts": ["In HSE06 the program warned of a possible lower state, with a gap or unpaired spins, though true metals can get that warning too. None was searched for."]}, "run_times": ["r²SCAN relaxation of the crystal, with a search for lower electronic states, in our DFT code (8 atoms): 460 s on 32 vCPUs (Intel Xeon).", "r²SCAN Fermi sheets at 295 K, with their orbits in a magnetic field, in our DFT code (8 atoms): 193 s on 16 vCPUs (AMD EPYC).", "r²SCAN Fermi sheets at 0 K, with their orbits in a magnetic field, in our DFT code, 2 runs (8 atoms): 63 s each on 16 vCPUs (AMD EPYC, AMD EPYC 9755).", "PBEsol Fermi sheets at 295 K, with their orbits in a magnetic field, in our DFT code (8 atoms): 250 s on 16 vCPUs (Intel Xeon).", "LAK Fermi sheets at 295 K, with their orbits in a magnetic field, in our DFT code (8 atoms): 219 s on 16 vCPUs (Intel Xeon).", "HSE06 Fermi sheets at 295 K, with their orbits in a magnetic field, in our DFT code, in which at least one calculation stopped for want of memory: 113 s on 16 vCPUs (AMD EPYC).", "HSE06 Fermi sheets at 295 K, with their orbits in a magnetic field, in our DFT code (8 atoms): 130 s on 16 vCPUs (Intel Xeon).", "r²SCAN with spin–orbit coupling Fermi sheets at 295 K, with their orbits in a magnetic field, in our DFT code, in which at least one calculation stopped for want of memory: 158 s on 16 vCPUs (AMD EPYC).", "r²SCAN with spin–orbit coupling Fermi sheets at 295 K, with their orbits in a magnetic field, in our DFT code (8 atoms): 142 s on 16 vCPUs (Intel Xeon).", "HSE06 Fermi sheets at 295 K, for the sum over their triangles, in our DFT code (8 atoms): 91 s on 16 vCPUs (AMD EPYC).", "r²SCAN with spin–orbit coupling Fermi sheets at 295 K, for the sum over their triangles, in our DFT code (8 atoms): 108 s on 16 vCPUs (Intel Xeon)."]}